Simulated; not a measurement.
{"formula": "Bi2O3", "space_group": "Pccn", "property": "refractive index and optical absorption", "method": {"name": "r²SCAN by independent particles, moved to HSE06's gap, without excitons, local fields, phonons or spin–orbit coupling", "program": "dft", "known_error": "In our tests on 54 crystals with direct gaps over 1.2 eV, it missed the refractive index measured below the gap by 3% on average, while Abbe numbers were about a quarter too high, and absorption near the edge was often only half the measured."}, "notes": ["If p, d or f levels of Bi form a band edge, spin–orbit coupling mixes them, which can brighten a weak or forbidden transition, though not one that parity forbids, and can shrink the spread between polarisations.", "The onsets share the error of HSE06's gap. In our tests on 150 semiconductors to which it gave 1 to 4 eV, HSE06 missed the measured gap by 0.3 eV on average, and was up to about 1 eV too narrow in ionic ones."], "caution": "Some of these results are doubtful; see the notes after them.", "structure": {"cell": {"a": 5.118, "b": 12.688, "c": 5.601}, "sites": [["Bi", "8e", 0.0418, 0.1261, 0.1823], ["O", "4c", 0.25, 0.25, 0.4902], ["O", "8e", 0.1255, 0.0575, 0.8342]], "relaxed_in": "r²SCAN", "starting_structure": "a measured one from the Crystallography Open Database"}, "values": {"refractive_index_at_long_wavelengths": 2.24, "electronic_permittivity": 5.03, "refractive_index_at_589_nm": 2.34, "refractive_index_at_589_nm_by_polarisation": {"along a": 2.26, "along b": 2.4, "along c": 2.36}, "birefringence_at_long_wavelengths": 0.117, "birefringence_at_589_nm": 0.14, "abbe_number": 17, "onset_of_direct_absorption_at_1_per_μm_eV": 3.55, "onset_above_band_gap_eV": 0.27, "onset_of_direct_absorption_at_10_per_μm_eV": 4.16, "direct_absorption_at_589_nm_per_μm": 0, "efficiency_of_an_ideal_solar_cell_0.5_μm_thick_by_direct_absorption_percent": 1.0}, "measured": ["Measured on Bi2O3 (α (bismite), P21/c): refractive index 2.42 (at 589 nm).", "Measured on Bi2O3 (monoclinic, P21/c): refractive index 2.45 (at 589 nm, only one index listed).", "Measured on Bi2O3 (α, P21/c): refractive index 2.43 (at 589 nm).", "Measured on Bi2O3 (cubic): refractive index 2.42 (at 589 nm).", "Measured on Bi2O3 (P21/c): refractive index 2.45 (at 589 nm)."], "ground_state": {"method": "r²SCAN", "program": "dft", "energy_above_hull_meV_per_atom": 0, "magnetic_order": "none"}, "notes_on_the_results": {"notes": ["Every transition is moved up by 0.57 eV, which makes the least direct gap 3.27 eV, as in HSE06. That is also its band gap.", "The transition across r²SCAN's least direct gap, at Γ, is forbidden or nearly so: its Kane energy 2|p|²/m is under 0.01 eV. The first transition at that point whose mean Kane energy is 1 eV or more lies 0.19 eV higher.", "Some polarisation reaches 1 per μm at 3.47 eV, and at 3.89 eV all of them do, a spread of 0.41 eV. By axis, it is first reached at 3.57 eV along a, 3.47 eV along b and 3.89 eV along c.", "Up to 10 eV, the mean ε₂, smoothed, has a peak of 7.3 at 6.4 eV.", "Spin–orbit coupling, which is left out, narrows the least direct gap by 0.09 eV, and may move the onsets by as much.", "The remaining notes are on the crystal's structure and ground state.", "Without spin–orbit coupling, a wide gap in r²SCAN of an oxide of Bi is typically within about 10% of the measured edge of absorption."]}, "run_times": {"this_property": ["HSE06 single point (20 atoms, 24 k-points): 87 s on 16 vCPUs (AMD EPYC).", "r²SCAN single point with independent-particle optics, 2 runs (20 atoms, 48 k-points): 30 s (1 k-point for the optics, 35 empty bands) and 10 min (72 empty bands) on 4 vCPUs.", "Together these used 66 vCPU-minutes."]}}